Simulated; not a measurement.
{"formula": "AuTa2S4", "space_group": "Imm2", "property": "electric field gradients and quadrupole couplings", "method": {"name": "r²SCAN", "program": "dft", "known_error": "These runs use's own PAW data, which differ from the ground state's."}, "notes": ["The gradients are for atoms at rest. Vzz is the tensor's principal value of largest size. A coupling is the size of eQVzz/h, for the isotope's tabulated quadrupole moment Q (Stone, IAEA, INDC(NDS)-0833, 2021). A site's number counts its element's sites in the structure's order.", "Spin–orbit coupling is left out, which can move the gradients at and beside Au and Ta. In our tests it moved some heavy elements' by next to nothing, and Bi's in Bi₂Se₃ by over half."], "caution": "Some of these results are doubtful; see the notes after them.", "values": {"sites": {"Au": {"Vzz_1e21_V_per_m2": -45.1, "asymmetry": 0.1, "Vzz_axis": "along b (towards a neighbouring S)", "isotope": "197Au", "quadrupole_coupling_size_MHz": 597, "highest_NQR_line_MHz": 299}, "Ta": {"Vzz_1e21_V_per_m2": -13.4, "asymmetry": 0.15, "isotope": "181Ta", "quadrupole_coupling_size_MHz": 1031, "highest_NQR_line_MHz": 220}, "S1": {"Vzz_1e21_V_per_m2": 4.67, "asymmetry": 0.09, "isotope": "33S", "quadrupole_coupling_size_MHz": 7.83, "highest_NQR_line_MHz": 3.92}, "S2": {"Vzz_1e21_V_per_m2": -2.44, "asymmetry": 0.24, "isotope": "33S", "quadrupole_coupling_size_MHz": 4.1, "highest_NQR_line_MHz": 2.07}}}, "structure": {"cell": {"a": 3.353, "b": 15.282, "c": 5.821}, "sites": [["Au", "2a", 0, 0, 0], ["Ta", "4d", 0, 0.2497, 0.3318], ["S", "4d", 0, 0.1496, -0.0018], ["S", "4d", 0, 0.3494, -0.001]], "relaxed_in": "r²SCAN", "starting_structure": "a calculated one, made by putting other elements into a structure from the Materials Project or the Crystallography Open Database and relaxing it with the learned potential PET-OMat"}, "ground_state": {"method": "r²SCAN", "program": "dft", "energy_above_hull_meV_per_atom": 21, "magnetic_order": "none"}, "notes_on_the_results": {"notes": ["By Löwdin's projections in the DFT code, Au's d orbitals hold 9.69 electrons, and dxy + dx²−y² − (dxz + dyz)/2 − dz² is +0.25, with z along the axis of Vzz. These counts move charge from anions to cations, so they compare only between sites with like neighbours, and to about 0.03 electron. A positive imbalance makes Vzz more positive, but uneven p orbitals, which aren't counted, often outweigh it.", "The gradient at Au is less sure than the known error says. Those of linear gold(I) were 11 to 38% too small, and those of square-planar gold(III) up to 1.9 mm/s off, most of all where the measured one is near zero.", "At Ta, S1 and S2, a coarser mesh of k-points may change the gradient by up to a quarter, or by 0.04 × 10²¹ V/m² where it is small."]}, "run_times": {"this_property": ["r²SCAN single point with electric field gradients (7 atoms, 3,072 k-points): 3.2 min on 4 vCPUs (Intel Xeon).", "r²SCAN single point with electric field gradients on a coarser k-mesh as a check (7 atoms, 1,600 k-points): 54 s on 4 vCPUs (Intel Xeon).", "r²SCAN single point (7 atoms, 768 k-points): 41 s on 4 vCPUs (AMD EPYC).", "Together these used 19 vCPU-minutes."]}}